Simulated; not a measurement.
{"formula": "Mn3WO6", "space_group": "R3", "property": "effective masses", "method": {"name": "r²SCAN+U without spin–orbit coupling or phonons, as the bare bands' conductivity masses, averaged over each edge's carriers at 300 K", "program": "The DFT code and BoltzTraP2 26.3.1"}, "notes": ["A carrier's mass is the harmonic mean over directions.", "The distance to the next band is the least at one k-point, among the states within 0.1 eV of the edge.", "A density-of-states mass is that of one band with both spins which would hold as many carriers.", "Spin–orbit coupling on its heavy atoms can change the masses markedly.", "The moments are held in their order, which a real crystal may have lost at 300 K. Another order, even of nearly the same energy, can halve or double a heavy mass.", "These masses can depend strongly on the U, and with the same U two codes differed by a quarter in one of our tests. Real carriers in such a crystal may hop as small polarons, which are left out.", "Coordinates of k are in the reciprocal axes of the conventional cell.", "The remaining notes are on the crystal's structure and ground state.", "In our tests on oxides of divalent Mn or Ni, the gap in r²SCAN with a U was mostly too narrow, by up to 1.8 eV.", "r²SCAN+U can choose the wrong magnetic order, or give one to a crystal that really has none."], "caution": "Some of these results are doubtful; see the notes after them.", "structure": {"cell": {"a": 5.325, "c": 14.071}, "sites": [["Mn", "3a", 0, 0, 0], ["Mn", "3a", 0, 0, 0.2254], ["Mn", "3a", 0, 0, 0.505], ["W", "3a", 0, 0, 0.7167], ["O", "9b", 0.011, 0.3783, 0.4489], ["O", "9b", 0.0575, 0.6812, 0.2903]], "relaxed_in": "r²SCAN+U (U = 1.7 eV on Mn and 3 eV on W)", "starting_structure": "a calculated one from the Open Quantum Materials Database"}, "values": {"electron_mass_mₑ": 1.8, "electron_masses_by_direction_mₑ": {"in the ab plane": 1.4, "along c": 3.9}, "electron_density_of_states_mass_mₑ": 2.4, "effective_density_of_conduction_states_at_300_K_per_cm3": 9.5e+19, "conduction_bottom_at": "zone-boundary point k = (0.5, 0, 0.5)", "distance_to_the_next_conduction_band_of_its_spin_eV": 0.29, "distance_to_the_conduction_bottom_of_the_other_spin_eV": 0.14, "hole_mass_mₑ": 3.9, "hole_masses_by_direction_mₑ": {"in the ab plane": 6.4, "along c": 2.2}, "hole_density_of_states_mass_mₑ": 8.2, "effective_density_of_valence_states_at_300_K_per_cm3": 5.8e+20, "valence_top_at": "near k = (0, 0, 1.07)", "distance_to_the_next_valence_band_of_its_spin_eV": 0.07, "distance_to_the_valence_top_of_the_other_spin_eV": 0.1}, "ground_state": {"method": "r²SCAN+U", "program": "dft", "energy_above_hull_meV_per_atom": 9, "magnetic_order": "ferrimagnetic"}, "notes_on_the_results": {"on_the_method": {"known_error": "We have no test on magnets or on bands as narrow as its holes', whose masses depend strongly on the functional and the U, and whose real carriers often hop as small polarons."}}, "run_times": {"this_property": ["r²SCAN+U single point with band energies, 6 runs (10 atoms, 392 k-points, spin-polarised): from 9 s (bands at 1 k-point) to 32 s (bands at 320 k-points) on 16 vCPUs (AMD EPYC), summing to 2.1 min.", "BoltzTraP2, band interpolation and Boltzmann transport (10 atoms, 11 bands, 591 irreducible k-points): 14 s on 4 vCPUs (AMD EPYC).", "Together these used 35 vCPU-minutes."]}}